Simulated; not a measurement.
{"title": "Cl* + H* → HCl(g), at the two atoms of one dimer (Ge–Cl and Ge–H) on otherwise H-covered Si₀.₇₅Ge₀.₂₅(001)-2×1, strained to the lattice of Si (−1.0%)", "sort": "recombinative desorption", "process": "epitaxy on Si₀.₇₅Ge₀.₂₅ from the vapour, or its doping, pretreatment or contamination", "equation": "Cl* + H* → HCl(g)", "surface": "H-covered Si₀.₇₅Ge₀.₂₅(001)-2×1, strained to the lattice of Si (−1.0%): rows of dimers, eight to a cell. Each dangling bond bears H, except at the reacting site. The site is the two atoms of one dimer (Ge and Ge), of which the first bears Cl and the second H. In the equation, * marks a group on the surface.", "series": [{"series": "recombinative desorption, as the crystal changes (reaction: Cl* + H* → HCl(g); face: (001)-2×1; cover of the other sites: H; strain: that of growth on Si; at the two atoms of one dimer (Ge–Cl and Ge–H))", "what_changes": "the crystal", "here": "Si₀.₇₅Ge₀.₂₅"}, {"series": "recombinative desorption, as the site's atoms change (reaction: Cl* + H* → HCl(g); crystal: Si₀.₇₅Ge₀.₂₅; face: (001)-2×1; cover of the other sites: H; site: the two atoms of one dimer; strain: that of growth on Si)", "what_changes": "the site's atoms", "here": "at the two atoms of one dimer (Ge–Cl and Ge–H)"}, {"series": "recombinative desorption, as the reaction changes (crystal: Si₀.₇₅Ge₀.₂₅; face: (001)-2×1; cover of the other sites: H; site: the two atoms of one dimer; site's atoms: Ge and Ge; strain: that of growth on Si)", "what_changes": "the reaction", "here": "Cl* + H* → HCl(g), at the two atoms of one dimer (Ge–Cl and Ge–H)"}, {"series": "recombinative desorption, as the cover of the other sites changes (reaction: Cl* + H* → HCl(g); crystal: Si₀.₇₅Ge₀.₂₅; face: (001)-2×1; strain: that of growth on Si; at the two atoms of one dimer (Ge–Cl and Ge–H))", "what_changes": "the cover of the other sites", "here": "H"}, {"series": "recombinative desorption, as the site changes (reaction: Cl* + H* → HCl(g); crystal: Si₀.₇₅Ge₀.₂₅; face: (001)-2×1; cover of the other sites: H; site's atoms: Ge and Ge; strain: that of growth on Si)", "what_changes": "the site", "here": "at the two atoms of one dimer (Ge–Cl and Ge–H)"}], "method": {"slab": "The slab has 7 atomic layers, and was built, before its strain, at the weighted mean of the r²SCAN+rVV10 lattice constants of Si and Ge. Its atoms are in one fixed random arrangement, apart from the site's, and other arrangements would give other values. Its lowest two layers are held, as is the underside's ending of H. The top's reconstruction and cover were chosen, and weren't tested against others. For this record DFT relaxed all but the 64 held atoms of the slab's 160 (Ge₂₉Si₈₃H₄₇Cl), in a periodic cell of 15.37 by 15.37 Å at 90° (2.36 nm²) that is 25 Å high.", "dft": "Plane-wave PAW DFT in our DFT code, with a cutoff of 510 eV (around which the plane waves fade out), the single k-point (0.25, 0.25), Gaussian smearing of 0.02 eV and a dipole correction. Each gas is one molecule in a box, at the same cutoff. Structures were converged on r²SCAN+rVV10's own forces, to 0.03 eV/Å unless a doubt says otherwise, by our optimiser, in which a learned potential only chooses the next point. Each energy is then a single point with a search for lower electronic states, magnetic ones included. The values in HSE06-D3(BJ), rev-vdW-DF2, RPBE and ωB97M-V are such single points on r²SCAN+rVV10's structures, and not those methods' own minima or saddles. RPBE has no dispersion term, so can put a state that dispersion binds, as it does a large adsorbed molecule, far too high.", "search": "Paths were searched with the potential PET-MAD (PET-MAD-S 1.6, learned from r²SCAN without spin), with D3(BJ) added. From 3 choices of reacting atoms it relaxed 189 poses with the bonds half made, tried to climb from 3 of them to saddles, and drove the bonds from 20 other starts, and found 22 paths, repeats included. One of the lowest paths was then tried in DFT. Each saddle has a negative curvature in DFT, and was followed down on both sides. A lower path, or another reaction altogether, may exist.", "clusters": "A value “on a cluster” is the slab's in ωB97M-V, plus the named method's less ωB97M-V's on H13ClGe3Si6, which is cut from each structure around the reacting atoms, with H on its 12 cut bonds. A gas is its own cluster. Those runs are our DFT code's, all-electron and scalar-relativistic, with the functionals in x2c-TZVPPall with added diffuse functions, and with no counterpoise correction. CCSD(T) is on restricted Hartree–Fock orbitals, with a frozen core and frozen natural orbitals, in x2c-TZVPPall, and MP2 adds the step to x2c-QZVPPall with diffuse functions, without extrapolating. Whatever the cluster leaves out, such as most of a molecule's binding by dispersion, stays the hybrid's. As a test of the cut, the change from r²SCAN+rVV10 to ωB97M-V in the barrier differs by 0.03 eV between cluster and slab, or 1% of that value.", "zero_point_terms": "They are harmonic, from the vibrations of 8 atoms at and around the reacting bonds, with all the others held. Each is for r²SCAN+rVV10's own states, and needn't suit a method whose value is between others."}, "known_errors": ["This sort of step missed our check against measurements. Against 6 measured barriers to the desorption of H₂ from Si, Ge and diamond, and of HCl and HBr from Ge, with zero-point terms added and the lowest of our mechanisms for each, r²SCAN+rVV10 was off by 0.33 eV on average (15% of their mean size), and too high in 4. On the same structures the error was 0.34 eV (15%) in HSE06-D3(BJ), 0.43 eV (19%) in rev-vdW-DF2, 0.49 eV (21%) in RPBE. Of 8 differences over 0.3 eV between those cases, r²SCAN+rVV10 had the right sign in 8, and was off by 0.63 eV (39%) on average. Most of the references rest on desorption peaks with an assumed prefactor, and are uncertain by about 15%. The largest misses, on diamond, are each for one mechanism. ", "In 94 random steps of this kind, a second search with two to four times the tries found a path more than 0.1 eV lower, or one with no barrier, in 6, where barriers averaged 1.0 eV. Six slower ones hadn't ended, and neither search can find a mechanism that wasn't among its routes.", "On our structures, mostly of non-metals, VASP's single points repeated 133 of r²SCAN+rVV10's barriers to 0.008 eV on average (1% of their mean size), and 159 reaction energies to 0.012 eV (1%). A finer k-mesh moved such values by under 0.01 eV on average (under 1%), and by 0.17 eV at most.", "Energies are electronic ones, extrapolated to no smearing, with no zero-point, thermal or entropy terms and no spin–orbit coupling. They hold for this slab and coverage, and the slab's size wasn't varied for this case."], "reacting_bonds": {"site_and_mechanism": "the two groups join and leave", "bonds_to_form": ["Cl160–H159"], "bonds_to_break": ["Ge12–H159"], "pairs_that_the_search_drew_together": ["Ge11–H159"], "bonds_free_to_break_or_stay": ["Ge11–Cl160"]}, "outcome": "One saddle was found on the path. The path's largest rise is from the surface before the step to the products apart.", "values": [{"quantity": "barrier", "definition": "The energy of the saddle less that of the surface before the step.", "eV": {"r²SCAN+rVV10": 1.87, "CCSD(T) on a cluster": 2.01, "HSE06-D3(BJ)": 1.84, "rev-vdW-DF2": 1.58, "RPBE": 1.59, "ωB97M-V": 2.03}, "agreement": "The slab's 4 methods with dispersion span 0.45 eV, or 24% of r²SCAN+rVV10's value.", "zero_point_term_to_add_eV": {"r²SCAN+rVV10": -0.06}}, {"quantity": "reverse barrier", "definition": "The energy of the saddle less that of the path's end.", "eV": {"r²SCAN+rVV10": 0.0, "CCSD(T) on a cluster": 0.1, "HSE06-D3(BJ)": 0.03, "rev-vdW-DF2": 0.03, "RPBE": 0.06, "ωB97M-V": 0.1}, "agreement": "The slab's 4 methods with dispersion span 0.10 eV.", "zero_point_term_to_add_eV": {"r²SCAN+rVV10": -0.03}}, {"quantity": "largest rise", "definition": "Each method's own largest rise from one state to a later one, between the reactants and the products, among the states that it calculated. In r²SCAN+rVV10 it's from the surface before the step to the products apart.", "eV": {"r²SCAN+rVV10": 2.17, "CCSD(T) on a cluster": 2.15, "HSE06-D3(BJ)": 2.15, "rev-vdW-DF2": 1.83, "RPBE": 1.59, "ωB97M-V": 2.26}, "agreement": "The slab's 4 methods with dispersion span 0.43 eV, or 20% of r²SCAN+rVV10's value.", "zero_point_term_to_add_eV": {"r²SCAN+rVV10": -0.06}}, {"quantity": "reaction energy", "definition": "The energy of the products apart less that of the surface before the step. It's negative where the step releases energy. The surface after is the lowest of 3 relaxed forms.", "eV": {"r²SCAN+rVV10": 2.17, "CCSD(T) on a cluster": 2.15, "HSE06-D3(BJ)": 2.15, "rev-vdW-DF2": 1.83, "RPBE": 1.52, "ωB97M-V": 2.26}, "agreement": "The slab's 4 methods with dispersion agree on the sign, and span 0.43 eV, or 20% of r²SCAN+rVV10's value. RPBE, without dispersion, has the same sign as r²SCAN+rVV10.", "zero_point_term_to_add_eV": {"r²SCAN+rVV10": -0.06}}, {"quantity": "reaction energy before anything leaves", "definition": "The energy of the path's end less that of the surface before the step.", "eV": {"r²SCAN+rVV10": 1.86, "CCSD(T) on a cluster": 1.9, "HSE06-D3(BJ)": 1.81, "rev-vdW-DF2": 1.56, "RPBE": 1.53, "ωB97M-V": 1.93}, "agreement": "The slab's 4 methods with dispersion agree on the sign, and span 0.37 eV, or 20% of r²SCAN+rVV10's value. RPBE, without dispersion, has the same sign as r²SCAN+rVV10.", "zero_point_term_to_add_eV": {"r²SCAN+rVV10": -0.03}}, {"quantity": "desorption energy of what leaves", "definition": "The energy of the products apart less that of the path's end. It includes the surface's relaxation afterwards, and no barrier to it was searched for.", "eV": {"r²SCAN+rVV10": 0.31, "CCSD(T) on a cluster": 0.25, "HSE06-D3(BJ)": 0.33, "rev-vdW-DF2": 0.27, "RPBE": -0.01, "ωB97M-V": 0.33}, "agreement": "The slab's 4 methods with dispersion agree on the sign, and span 0.06 eV, or 19% of r²SCAN+rVV10's value.", "zero_point_term_to_add_eV": {"r²SCAN+rVV10": -0.03}}], "rate_constants": {"about": "log₁₀ of rates in s⁻¹ over one saddle at one site, by harmonic transition-state theory. Each takes its method's energies, and r²SCAN+rVV10's quantum vibrations of the atoms that the zero-point terms cover, with those under 50 cm⁻¹ raised to that. The spread is that of the methods with dispersion. It isn't the whole error, since tunnelling, other paths, anharmonic motion and the other atoms' entropy are left out. None is given where a barrier is too low for the theory, or from a molecule that the method binds by under 3kT. They haven't been checked against measurements, and aren't rates of growth or etching.", "tables": [{"of": "From the surface before the step over the saddle. The products lie above this saddle, so the whole step can be far slower.", "rates": [{"celsius": 400, "log10_per_second": {"r²SCAN+rVV10": -0.4, "CCSD(T) on a cluster": -1.5, "HSE06-D3(BJ)": -0.3, "rev-vdW-DF2": 1.7, "RPBE": 1.6, "ωB97M-V": -1.7}, "spread_in_decades": 3.4}, {"celsius": 600, "log10_per_second": {"r²SCAN+rVV10": 2.7, "CCSD(T) on a cluster": 1.9, "HSE06-D3(BJ)": 2.8, "rev-vdW-DF2": 4.3, "RPBE": 4.3, "ωB97M-V": 1.8}, "spread_in_decades": 2.5}, {"celsius": 800, "log10_per_second": {"r²SCAN+rVV10": 4.7, "CCSD(T) on a cluster": 4.0, "HSE06-D3(BJ)": 4.8, "rev-vdW-DF2": 6.0, "RPBE": 6.0, "ωB97M-V": 3.9}, "spread_in_decades": 2.1}, {"celsius": 1000, "log10_per_second": {"r²SCAN+rVV10": 6.1, "CCSD(T) on a cluster": 5.5, "HSE06-D3(BJ)": 6.1, "rev-vdW-DF2": 7.2, "RPBE": 7.1, "ωB97M-V": 5.4}, "spread_in_decades": 1.8}]}, {"of": "Backwards from the path's end over the saddle. The molecule can desorb instead, so this doesn't rank gases by how readily they react.", "rates": [{"celsius": 400, "log10_per_second": {"r²SCAN+rVV10": null, "CCSD(T) on a cluster": 11.3, "HSE06-D3(BJ)": null, "rev-vdW-DF2": null, "RPBE": null, "ωB97M-V": 11.3}}, {"celsius": 600, "log10_per_second": {"r²SCAN+rVV10": null, "CCSD(T) on a cluster": null, "HSE06-D3(BJ)": null, "rev-vdW-DF2": null, "RPBE": null, "ωB97M-V": 11.4}}, {"celsius": 800, "log10_per_second": {"r²SCAN+rVV10": null, "CCSD(T) on a cluster": null, "HSE06-D3(BJ)": null, "rev-vdW-DF2": null, "RPBE": null, "ωB97M-V": 11.5}}]}]}, "states": {"about": "All of these are r²SCAN+rVV10's, unless a key names another method. An atom's number is its place in the cell, and a bonded neighbour is any atom within about 1.3 times the sum of the covalent radii, which at a saddle can be a mere contact. Energies count from the surface before the step, with any arriving gas far away. An imaginary wavenumber is from DFT's curvature along a direction that the optimiser's model gave, so its size is a lower limit. Stiff vibrations are the harmonic ones above 1300 cm⁻¹, of the atoms around the reacting bonds alone. Bader's charges are left out where their basins were doubtful, and on a slab with covalent bonds between like atoms, where their signs can mislead. Löwdin's are on another scale, and are too positive by the electrons that their orbitals miss, as their mean shows. A slab's gap and edges are those of the whole thin slab at its k-points, surface states and underside included, so they aren't the material's own. Those points omit Γ, so they can overstate even the slab's gap, and serve only to compare states. Where a molecule has no bound empty level, its LUMO is a state of its box. The dipole is the whole cell's, and is positive where its positive end is on top.", "in_order": [{"state": "the surface before the step", "is": "a minimum", "energy_eV": 0.0, "lengths_Å": {"Cl160–H159": 3.9, "Ge12–H159": 1.53, "Ge11–H159": 3.37, "Ge11–Cl160": 2.19}, "stiff_vibrations_per_cm": [2078], "bonded_neighbours_Å": {"Ge11": "Cl160 2.19, Si27 2.38, Ge23 2.42, Ge12 2.49", "Ge12": "H159 1.53, Si24 2.39, Si28 2.39, Ge11 2.49", "H159": "Ge12 1.53", "Cl160": "Ge11 2.19"}, "loewdin_charges_e": {"Ge11": 0.29, "Ge12": 0.04, "H159": 0.0, "Cl160": -0.27, "mean of all atoms": 0.04}, "gap_eV": {"r²SCAN+rVV10": 1.96, "HSE06-D3(BJ)": 2.41}, "band_edges_from_the_vacuum_eV": {"r²SCAN+rVV10": {"highest_filled": -5.39, "lowest_empty": -3.43}, "HSE06-D3(BJ)": {"highest_filled": -5.62, "lowest_empty": -3.21}}, "dipole_e_Å": 0.0}, {"state": "the path's start", "is": "a minimum", "energy_eV": 0.0, "lengths_Å": {"Cl160–H159": 3.91, "Ge12–H159": 1.53, "Ge11–H159": 3.37, "Ge11–Cl160": 2.19}}, {"state": "the saddle", "is": "a saddle", "energy_eV": 1.87, "lengths_Å": {"Cl160–H159": 1.38, "Ge12–H159": 2.2, "Ge11–H159": 2.54, "Ge11–Cl160": 2.69}, "angles_deg": {"Ge12–H159–Cl160": 144, "Ge11–Cl160–H159": 69}, "imaginary_wavenumber_per_cm": 76, "stiff_vibrations_per_cm": [1659], "bonded_neighbours_Å": {"Ge11": "Si27 2.36, Ge23 2.41, Ge12 2.50, Cl160 2.69", "Ge12": "Si24 2.44, Si28 2.44, Ge11 2.50", "H159": "Cl160 1.38", "Cl160": "H159 1.38, Ge11 2.69"}, "loewdin_charges_e": {"Ge11": 0.23, "Ge12": -0.23, "H159": 0.21, "Cl160": -0.12, "mean of all atoms": 0.04}, "gap_eV": {"r²SCAN+rVV10": 1.65, "HSE06-D3(BJ)": 2.09}, "dipole_e_Å": 0.18}, {"state": "the path's end", "is": "a minimum", "energy_eV": 1.86, "lengths_Å": {"Cl160–H159": 1.31, "Ge12–H159": 2.59, "Ge11–H159": 2.72, "Ge11–Cl160": 2.87}, "stiff_vibrations_per_cm": [2471], "bonded_neighbours_Å": {"Ge11": "Si27 2.37, Ge23 2.41, Ge12 2.50", "Ge12": "Si24 2.45, Si28 2.45, Ge11 2.50", "H159": "Cl160 1.31", "Cl160": "H159 1.31"}, "loewdin_charges_e": {"Ge11": 0.21, "Ge12": -0.24, "H159": 0.26, "Cl160": -0.11, "mean of all atoms": 0.04}, "gap_eV": {"r²SCAN+rVV10": 1.52, "HSE06-D3(BJ)": 1.96}, "dipole_e_Å": 0.24}, {"state": "the surface after the step", "is": "a minimum", "bonded_neighbours_Å": {"Ge11": "Si27 2.37, Ge23 2.41, Ge12 2.47", "Ge12": "Si24 2.46, Si28 2.46, Ge11 2.47"}, "loewdin_charges_e": {"Ge11": 0.2, "Ge12": -0.16, "mean of all atoms": 0.04}, "gap_eV": {"r²SCAN+rVV10": 1.21, "HSE06-D3(BJ)": 1.64}, "band_edges_from_the_vacuum_eV": {"r²SCAN+rVV10": {"highest_filled": -5.19, "lowest_empty": -3.98}, "HSE06-D3(BJ)": {"highest_filled": -5.39, "lowest_empty": -3.75}}, "dipole_e_Å": 0.18}, {"state": "the leaving gas", "is": "a molecule of HCl", "lengths_Å": {"Cl160–H159": 1.28}, "stiff_vibrations_per_cm": [2971], "bonded_neighbours_Å": {"H159": "Cl160 1.28", "Cl160": "H159 1.28"}, "loewdin_charges_e": {"H159": 0.28, "Cl160": -0.19, "mean of all atoms": 0.05}, "homo_lumo_gap_eV": {"r²SCAN+rVV10": 7.77, "HSE06-D3(BJ)": 8.29}}]}, "structures": {"about": "Positions in Å of the reacting groups and the atoms that hold them, with the vacuum along +z. The slab is periodic in its plane, so two bonded atoms may be printed a cell apart. The minima and saddles are r²SCAN+rVV10's.", "the path's start": "Ge11 8.43 7.75 15.16; Ge12 10.92 7.70 15.19; Ge23 7.78 5.74 13.95; Si24 11.43 5.73 13.93; Si27 7.82 9.67 13.90; Si28 11.45 9.64 13.91; H159 11.46 7.72 16.63; Cl160 7.59 7.82 17.18", "the saddle": "Ge11 8.67 7.73 14.88; Ge12 11.10 7.70 15.47; Ge23 7.76 5.71 13.95; Si24 11.44 5.81 13.97; Si27 7.81 9.70 13.89; Si28 11.45 9.57 13.95; H159 9.73 7.78 17.19; Cl160 8.40 7.83 17.56", "the path's end": "Ge11 8.72 7.73 14.87; Ge12 11.13 7.70 15.52; Ge23 7.77 5.72 13.95; Si24 11.43 5.82 13.98; Si27 7.81 9.69 13.89; Si28 11.44 9.55 13.95; H159 9.44 7.80 17.49; Cl160 8.14 7.83 17.67"}, "run_times": ["relaxations with the learned potential PET-MAD and D3(BJ) (160 atoms): 29 s on 8 vCPUs (AMD EPYC).", "search for the step's paths with the learned potential PET-MAD and D3(BJ) (160 atoms): 3,304 s on 16 vCPUs (AMD EPYC).", "r²SCAN+rVV10 relaxation in our DFT code, with the learned potential PET-MAD choosing the steps, 4 runs (158 to 160 atoms): 90 to 103 s each on 16 vCPUs (AMD EPYC).", "r²SCAN+rVV10 single point in our DFT code, with a search for lower electronic states, 8 runs (158 to 160 atoms): 152 to 350 s each on 16 vCPUs (AMD EPYC, Intel Xeon).", "r²SCAN+rVV10 search for saddles and their ends in our DFT code, with the learned potential PET-MAD choosing the steps (160 atoms): 1,553 s on 16 vCPUs (Intel Xeon).", "r²SCAN+rVV10 relaxation of a molecule in our DFT code, with the learned potential PET-MAD choosing the steps (2 atoms): 34 s on 8 vCPUs (Intel Xeon).", "r²SCAN+rVV10 single point of a molecule in our DFT code, with a search for lower electronic states (2 atoms): 27 s on 8 vCPUs (AMD EPYC).", "rev-vdW-DF2 single point of a molecule in our DFT code, with a search for lower electronic states (2 atoms): 18 s on 8 vCPUs (Intel Xeon).", "RPBE single point of a molecule in our DFT code, with a search for lower electronic states (2 atoms): 14 s on 8 vCPUs (Intel Xeon).", "HSE06-D3(BJ) single point of a molecule in our DFT code, with a search for lower electronic states (2 atoms): 23 s on 8 vCPUs (Intel Xeon).", "ωB97M-V single point of a molecule in our DFT code, with a search for lower electronic states (2 atoms): 59 s on 8 vCPUs (Intel Xeon).", "rev-vdW-DF2 single point in our DFT code, with a search for lower electronic states (160 atoms): 129 s on 16 vCPUs (AMD EPYC).", "RPBE single point in our DFT code, with a search for lower electronic states (160 atoms): 130 s on 16 vCPUs (AMD EPYC).", "HSE06-D3(BJ) single point in our DFT code, with a search for lower electronic states (160 atoms): 28 s on one H200.", "ωB97M-V single point in our DFT code, with a search for lower electronic states (160 atoms): 74 s on one H200.", "rev-vdW-DF2 single points on 3 structures in our DFT code, with a search for lower electronic states (160 atoms): 343 s on 16 vCPUs (AMD EPYC).", "RPBE single points on 3 structures in our DFT code, with a search for lower electronic states (160 atoms): 291 s on 16 vCPUs (AMD EPYC).", "HSE06-D3(BJ) single points on 3 structures in our DFT code, with a search for lower electronic states (160 atoms): 84 s on one H200.", "ωB97M-V single points on 3 structures in our DFT code, with a search for lower electronic states (160 atoms): 267 s on one H200.", "r²SCAN+rVV10 force constants by finite differences in our DFT code, 4 runs (158 to 160 atoms): 627 to 1,177 s each on 16 vCPUs (AMD EPYC, Intel Xeon).", "r²SCAN+rVV10 force constants by finite differences in our DFT code (2 atoms): 53 s on 8 vCPUs (Intel Xeon).", "single points of a molecule or a capped cluster in HSE06-D3(BJ), ωB97M-V, r²SCAN+rVV10, in a triple-zeta basis, in our DFT code, 5 runs (2 to 23 atoms): 7 to 79 s each on 8 vCPUs (AMD EPYC, Intel Xeon).", "CCSD(T) of a molecule or a capped cluster in a triple-zeta basis, with MP2 in a quadruple-zeta one, in our DFT code, 4 runs (21 to 23 atoms): 171 to 328 s each on 32 vCPUs (AMD EPYC, Intel Xeon).", "CCSD(T) of a molecule or a capped cluster in a triple-zeta basis, with MP2 in a quadruple-zeta one, in our DFT code (2 atoms): 8 s on 8 vCPUs (AMD EPYC)."]}